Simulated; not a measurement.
{"formula": "Rh6Cu5Sb", "space_group": "Cmmm", "property": "relaxed structure and formation energy", "method": {"name": "r²SCAN", "program": "dft", "known_error": "On alloys and other crystals with few anions or none in our tests, it missed measured formation enthalpies by 0.05 eV per atom and volumes by 1.5% on average. Its competing phases and elements may have used any of our builds. Put on one zero, their energies agreed within 0.13 meV per atom in nine of ten, but about one magnetic run in fifty ended in another state."}, "notes": ["A learned potential took the relaxation's first steps, and DFT finished it. No distortion of lower symmetry was looked for, except any that an order of spins or orbitals brings, so the crystal may be unstable against one.", "The values with spin–orbit coupling rest on a further run, with no atom moved and the spins started along c. All the others leave it out.", "The hull is built from a list of measured and predicted phases of these elements, in the same method. Most of those were relaxed by a learned potential and then loosely by DFT, which in a few left the potential's cell as it was.", "In our tests the cohesive energies of 22 transition metals missed by 0.4 eV per atom on average, and a compound carries its elements' errors in proportion.", "The states at the Fermi level are averaged over about 0.1 eV.", "A label such as Rh1 counts that element's sites, in the structure's order.", "The formation energy is relative to fcc Rh, fcc Cu and rhombohedral Sb.", "Our list of phases has no other structure of this formula, so none was compared.", "The magnetic orders were compared without spin–orbit coupling, which is strong on Rh, and can change which is lowest."], "caution": "Some of these results are doubtful; see the notes after them.", "structure": {"cell": {"a": 4.233, "b": 12.692, "c": 5.971}, "sites": [["Rh", "4k", 0, 0, 0.2481], ["Rh", "8n", 0, 0.3311, 0.2429], ["Cu", "2b", 0.5, 0, 0], ["Cu", "4i", 0, 0.1636, 0], ["Cu", "4j", 0, 0.1723, 0.5], ["Sb", "2c", 0.5, 0, 0.5]], "relaxed_in": "r²SCAN", "before_relaxation": {"source": "a calculated one from the Alexandria database", "space_group": "Cmmm", "cell": {"a": 4.291, "b": 12.873, "c": 6.015}, "sites": [["Rh", "4k", 0, 0, 0.2494], ["Rh", "8n", 0, 0.3316, 0.2431], ["Cu", "2b", 0.5, 0, 0], ["Cu", "4i", 0, 0.164, 0], ["Cu", "4j", 0, 0.1729, 0.5], ["Sb", "2c", 0.5, 0, 0.5]]}}, "values": {"formation_energy_eV_per_atom": -0.025, "energy_above_hull_meV_per_atom": 80, "cohesive_energy_eV_per_atom": 4.58, "band_gap_eV": 0.0, "states_at_fermi_level_per_eV_per_atom": 1.04, "unenhanced_sommerfeld_coefficient_mJ_per_K2_per_mol_of_atoms": 2.46, "density_g_per_cm3": 10.94, "volume_Å3_per_atom": 13.37, "magnetic_order": "ferromagnetic", "kind_of_order_is_decided_in_this_method": true, "net_moment_μB_per_formula_unit": 2.98, "formation_energy_with_spin_orbit_eV_per_atom": -0.024, "band_gap_with_spin_orbit_eV": 0.0, "states_at_fermi_level_with_spin_orbit_per_eV_per_atom": 1.06, "dimensions_of_bonding": 3, "is_polar": false, "nearest_neighbours_Å": {"Rh–Cu": 2.53, "Rh–Sb": 2.6}, "neighbours": {"Rh1": "6 Cu (2 at 2.55, 2 at 2.58 and 2 at 2.65 Å), 2 Sb at 2.60 Å and 6 Rh (1 at 2.96 and 5 at 3.01 Å)", "Rh2": "7 Cu at 2.53 to 2.62 Å, 1 Sb at 2.64 Å and 6 Rh at 2.90 to 3.07 Å", "Cu1": "8 Rh (4 at 2.58 and 4 at 2.59 Å), 4 Cu at 2.97 Å and 2 Sb at 2.99 Å", "Cu2": "8 Rh (2 at 2.55 and 6 at 2.57 Å) and 6 Cu (2 at 2.97, 2 at 2.99 and 2 at 3.05 Å)", "Cu3": "8 Rh (2 at 2.53, 4 at 2.62 and 2 at 2.65 Å), 4 Cu (2 at 2.89 and 2 at 2.99 Å) and 2 Sb at 3.04 Å", "Sb": "8 Rh (4 at 2.60 and 4 at 2.64 Å) and 6 Cu (2 at 2.99 and 4 at 3.04 Å)"}, "lowest_mixture_of_other_formulas": [{"formula": "Rh3Cu2Sb", "space_group": "P-3m1", "share_of_atoms": 0.5, "formation_energy_eV_per_atom": -0.211, "structure_is_from": "OQMD"}, {"formula": "Cu", "share_of_atoms": 0.25}, {"formula": "Rh", "share_of_atoms": 0.25}], "energy_above_that_mixture_meV_per_atom": 80}, "notes_on_the_results": {"notes": ["DFT often gives a metal weak moments that the real one lacks, so this one's may not be real."]}, "run_times": {"relaxation_and_ground_state": ["The learned potential PET-MAD, first guess at the structure, which DFT may not use (12 atoms): 14 s on 4 vCPUs (AMD EPYC).", "r²SCAN single point, 5 runs (12 atoms): from 16 s (192 k-points, light settings) to 41 s (192 k-points, spin-polarised, light settings) on 4 vCPUs (Intel Xeon), summing to 2.7 min.", "r²SCAN single point, 3 runs (spin-polarised): from 18 s (12 atoms, 540 k-points) to 53 s (24 atoms, 96 k-points, light settings) on 16 vCPUs (Intel Xeon), summing to 1.8 min.", "r²SCAN relaxation, 2 runs (12 atoms, 5 steps): 21 s (540 k-points) and 35 s (216 k-points, spin-polarised) on 16 vCPUs (Intel Xeon).", "r²SCAN single point, 2 runs (12 atoms, 192 k-points, spin-polarised, light settings): 5.1 to 5.2 min each on 4 vCPUs (Intel Xeon).", "r²SCAN single point, 19 runs (spin-polarised, light settings): from 48 s to 8.4 min (both of those: 24 atoms, 96 k-points) on 16 vCPUs, summing to 37 min.", "r²SCAN single point with band energies (12 atoms, 540 k-points, bands at 244 k-points, spin-polarised): 66 s on 16 vCPUs (Intel Xeon).", "r²SCAN single point with density of states (12 atoms, 144 k-points, 1,152-point k-mesh for the density of states, spin-polarised): 32 s on 16 vCPUs (Intel Xeon).", "r²SCAN+SOC single point with density of states (12 atoms, 144 k-points, 1,152-point k-mesh for the density of states): 87 s on 16 vCPUs (Intel Xeon).", "Together these used 12 vCPU-hours."]}}